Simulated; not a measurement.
{"formula": "AlAs", "crystal": "AlAs", "space_group": "F-43m", "property": "how much a point defect lowers the lattice thermal conductivity", "of": {"defect": "V on Al's site", "site": "4a (0, 0, 0)", "charge": -1, "unpaired_electrons": 3, "masses_amu": {"V": 50.9, "Al": 27.0}, "1e20_per_cm3_as_percent_of_the_atoms": 0.23}, "method": {"programs": "VASP 6.6.1, with our own scripts for the relaxations and force constants", "steps": ["The defect's spin and starting structure were taken from a separate search of ours in VASP, among several structures. By that search's energies in r²SCAN, set against HSE06's band edges, this is its stable charge for Fermi levels from 1.84 to 2.09 eV above the valence-band top, in a gap of 2.09 eV.", "The aim was to relax it in r²SCAN in supercells of 64 and 216 sites, and in HSE06 and PBEsol in 64, in a uniform background charge, and to take its force constants from moving the nearby atoms by ±0.02 Å, for its scattering of phonons. The runs have a cutoff of 420 eV and one k-point, away from Γ, but for r²SCAN's relaxation in the small supercell, which has 4 symmetric ones."], "sites_in_the_supercells": {"small": 64, "large": 216}}, "no_result": "Its force constants in r²SCAN, in the small supercell, leave one distortion unstable, but relaxing along that gained under 1 meV. So either its well is too flat for these force constants to resolve, or the single k-point has softened it, and no harmonic scattering rates can be given.", "structure": {"host": {"cell_in_Å": {"r²SCAN": {"a": 5.677}, "HSE06": {"a": 5.676}, "PBEsol": {"a": 5.682}}, "sites_in_r²SCAN": [["Al", "4a", 0.0, 0.0, 0.0], ["As", "4c", 0.25, 0.25, 0.25]], "starting_structure": "a measured one from the Crystallography Open Database"}}, "notes": ["VASP prints its BRMIX warning once in a charged cell's first, rough run, since that starts from neutral atoms' density. That one is harmless."], "run_times": ["r²SCAN relaxation in VASP, 2 runs (64 atoms): 873 to 1,177 s each on 32 vCPUs (AMD EPYC, Intel Xeon).", "r²SCAN relaxation in VASP, 2 runs (64 atoms): 192 to 234 s each on 16 vCPUs (AMD EPYC).", "r²SCAN force constants in VASP, 5 runs (64 atoms): 648 to 4,008 s each on 16 vCPUs (AMD EPYC, Intel Xeon).", "the change in the force constants, and the supercell's stability, 2 runs: 2 s each on 4 vCPUs (AMD EPYC, Intel Xeon)."]}